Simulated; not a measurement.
{"formula": "C14H15N5O6", "space_group": "Pc", "property": "Bader charges", "method": {"name": "r²SCAN+rVV10, with Bader's analysis of the density", "program": "our DFT code", "known_error": "In our tests on over 100 crystals, our DFT code's and VASP's mean charges of an element differed by 0.01 e in the median, and by about 0.3 e at most, in perchlorates, where our DFT code's match a calculation with all the electrons."}, "notes": ["Sites are numbered by element in the order of the structure's list, and are given only where an element's atoms differ by 0.05 e or more.", "A Bader charge is not an oxidation state: in a salt it's usually smaller, and in an alloy it also counts how the atoms share the space.", "Our own script averages the atoms' charges, and gives any maximum of the density on a bond between two like atoms of a non-metal or metalloid to those atoms."], "caution": "The crystal's structure or ground state is in some doubt; see the notes after the results.", "values": {"mean_charges_e": {"C": 0.49, "H": 0.2, "O": -0.98, "N": -0.79}, "charges_of_unlike_sites_e": {"C1": -0.03, "C2": -0.01, "C3": -0.04, "C4": -0.01, "C5": 0.06, "C6": 0.9, "C7": 0.03, "C8": 0.47, "C9": 0.66, "C10": 1.97, "C11": 0.26, "C12": 1.55, "C13": 0.53, "C14": 0.54, "H1": 0.06, "H2": 0.04, "H3": 0.1, "H4": 0.02, "H5": 0.04, "H6": 0.16, "H7": 0.13, "H8": 0.15, "H9": 0.12, "H10": 0.17, "H11": 0.58, "H12": 0.63, "H13": 0.63, "H14": 0.1, "H15": 0.06, "O1": -0.5, "O2": -0.51, "O3": -1.14, "O4": -1.25, "O5": -1.23, "O6": -1.28, "N1": 0.26, "N2": -0.72, "N3": -0.81, "N4": -1.35, "N5": -1.33}, "mean_basin_volumes_Å3": {"C": 9.2, "H": 5.4, "O": 17.0, "N": 12.1}}, "structure": {"cell": {"a": 15.222, "b": 6.347, "c": 8.165, "beta": 106.33}, "sites": [["C", "2a", 0, 0.0217, 0], ["C", "2a", 0.0244, 0.3609, 0.8891], ["C", "2a", 0.0521, 0.153, 0.9287], ["C", "2a", 0.0823, 0.5133, 0.8256], ["C", "2a", 0.3055, 0.399, 0.1358], ["C", "2a", 0.3079, 0.1832, 0.1387], ["C", "2a", 0.3693, 0.4596, 0.0496], ["C", "2a", 0.4063, 0.2757, 0.0069], ["C", "2a", 0.476, 0.2438, 0.9238], ["C", "2a", 0.6006, 0.1714, 0.3107], ["C", "2a", 0.6195, 0.1917, 0.7685], ["C", "2a", 0.6872, 0.0599, 0.7087], ["C", "2a", 0.9207, 0.1004, 0.0296], ["C", "2a", 0.9425, 0.4229, 0.9191], ["H", "2a", 0.0211, 0.1392, 0.5345], ["H", "2a", 0.043, 0.3525, 0.2606], ["H", "2a", 0.114, 0.0949, 0.9029], ["H", "2a", 0.1156, 0.437, 0.739], ["H", "2a", 0.1371, 0.4237, 0.4314], ["H", "2a", 0.2636, 0.4977, 0.1901], ["H", "2a", 0.3866, 0.3819, 0.5219], ["H", "2a", 0.5051, 0.3848, 0.8837], ["H", "2a", 0.5755, 0.2795, 0.6609], ["H", "2a", 0.6542, 0.3028, 0.8689], ["H", "2a", 0.7059, 0.2721, 0.1987], ["H", "2a", 0.7534, 0.4071, 0.6151], ["H", "2a", 0.8041, 0.3968, 0.0567], ["H", "2a", 0.8783, 0.0047, 0.0874], ["H", "2a", 0.9161, 0.4188, 0.3862], ["O", "2a", 0.2079, 0.116, 0.2883], ["O", "2a", 0.2668, 0.1502, 0.6856], ["O", "2a", 0.3682, 0.105, 0.0609], ["O", "2a", 0.571, 0.3355, 0.349], ["O", "2a", 0.7444, 0.1246, 0.6419], ["O", "2a", 0.7509, 0.4408, 0.0981], ["N", "2a", 0.2582, 0.0404, 0.208], ["N", "2a", 0.502, 0.0538, 0.9044], ["N", "2a", 0.5691, 0.9702, 0.3306], ["N", "2a", 0.672, 0.1458, 0.2387], ["N", "2a", 0.8922, 0.2977, 0.9885]], "relaxed_in": "r²SCAN+rVV10", "starting_structure": "a measured one from the Crystallography Open Database"}, "ground_state": {"method": "r²SCAN+rVV10", "program": "our DFT code", "energy_above_hull_meV_per_atom": 324, "magnetic_order": "none"}, "notes_on_the_results": {"notes": ["The remaining notes are on the crystal's structure and ground state.", "Its volume ends 5% smaller than in the measured structure from which it began. The calculation leaves out thermal and zero-point expansion.", "In our tests on crystals of molecules, so narrow a gap in r²SCAN+rVV10 was typically 25 to 40% narrower than HSE06's, which may itself be too narrow."]}, "run_times": {"this_property": ["Our DFT code, r²SCAN+rVV10 single point with Bader charges (80 atoms, 60 k-points): 80 s on 16 vCPUs (Intel Xeon)."]}}